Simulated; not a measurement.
{"formula": "NaLiPuCl6", "space_group": "P-31c", "property": "relaxed structure and formation energy", "method": {"name": "r²SCAN+rVV10", "program": "dft", "known_error": "On compounds of Pa to Cm in our tests, with or without rVV10, it missed over 50 measured formation enthalpies by 0.07 to 0.08 eV per atom and 147 volumes by 2.2% on average."}, "notes": ["A learned potential took the relaxation's first steps, and DFT finished it. No distortion of lower symmetry was looked for, except any that an order of spins or orbitals brings, so the crystal may be unstable against one.", "The values with spin–orbit coupling rest on a further run, with no atom moved and the spins started along c. All the others leave it out. With Pa to Cm we haven't tested the coupling's effect on the formation energy against measurement, and it can differ much between functionals and between programs.", "The hull is built from a list of measured and predicted phases of these elements, in the same method. Most of those were relaxed by a learned potential and then loosely by DFT, which in a few left the potential's cell as it was.", "In our tests the cohesive energies of Th to Cm missed by up to 1 eV per atom.", "The density takes Pu's mass number as 244.", "The formation energy is relative to bcc Na, bcc Li, distorted δ-Pu (not its usual form, antiferromagnetic in r²SCAN+rVV10, unlike the real metal) and Cl₂ molecules.", "Our list of phases has no other structure of this formula, so none was compared.", "A partly filled 5f shell has several states in r²SCAN, and a calculation can end in one that is up to 0.1 eV per atom above the lowest, with another gap and another ranking of the magnetic orders.", "The moments on plutonium are the spins alone, without the orbital moment, which opposes the spin and is usually as large or larger. The real moments on plutonium, and their order, may be quite different, or they may vanish.", "Plutonium has no stable isotope, so this crystal is radioactive.", "r²SCAN+rVV10 can choose the wrong magnetic order, or give one to a crystal that really has none."], "caution": "Some of these results are doubtful; see the notes after them.", "structure": {"cell": {"a": 6.565, "c": 12.081}, "sites": [["Na", "2b", 0, 0, 0], ["Li", "2c", "1/3", "2/3", 0.25], ["Pu", "2d", "2/3", "1/3", 0.25], ["Cl", "12i", -0.0055, 0.3482, 0.6301]], "relaxed_in": "r²SCAN+rVV10", "before_relaxation": {"source": "a calculated one from the Alexandria database", "space_group": "P-31c", "cell": {"a": 6.659, "c": 12.651}, "sites": [["Na", "2b", 0, 0, 0], ["Li", "2c", "1/3", "2/3", 0.25], ["Pu", "2d", "2/3", "1/3", 0.25], ["Cl", "12i", 0.0004, 0.3538, 0.634]]}}, "values": {"formation_energy_eV_per_atom": -2.146, "energy_above_hull_meV_per_atom": 0, "cohesive_energy_eV_per_atom": 3.74, "band_gap_eV": 1.13, "gap_is_direct": false, "least_direct_gap_eV": 1.17, "density_g_per_cm3": 3.58, "volume_Å3_per_atom": 25.05, "magnetic_order": "ferromagnetic", "kind_of_order_is_decided_in_this_method": false, "net_moment_μB_per_formula_unit": 4.0, "formation_energy_with_spin_orbit_eV_per_atom": -2.158, "band_gap_with_spin_orbit_eV": 1.05, "dimensions_of_bonding": 3, "is_polar": false, "nearest_neighbours_Å": {"Li–Cl": 2.56, "Pu–Cl": 2.6, "Na–Cl": 2.79}, "neighbours": {"Na": "6 Cl at 2.79 Å [NaCl₆ octahedron]", "Li": "6 Cl at 2.56 Å [LiCl₆ octahedron]", "Pu": "6 Cl at 2.60 Å [PuCl₆ octahedron, angles 84 to 92°]", "Cl": "1 Li at 2.56 Å, 1 Pu at 2.60 Å and 1 Na at 2.79 Å"}, "shortest_distances_of_other_pairs_Å": {"Li–Pu": 3.79}, "lowest_mixture_of_other_formulas": [{"formula": "PuCl4", "space_group": "C2/c", "share_of_atoms": 0.556, "formation_energy_eV_per_atom": -2.151, "structure_is_by_analogy": true}, {"formula": "LiCl", "space_group": "Fm-3m", "share_of_atoms": 0.222, "formation_energy_eV_per_atom": -2.126, "structure_is_from": "the Materials Project"}, {"formula": "NaCl", "space_group": "Fm-3m", "share_of_atoms": 0.222, "formation_energy_eV_per_atom": -2.147, "structure_is_from": "the Materials Project"}], "energy_above_that_mixture_meV_per_atom": -1}, "notes_on_the_results": {"notes": ["Through its 6 Cl, Na shares corners with 6 Li and 6 Pu. Through its 6 Cl, Li shares edges with 3 Pu, and corners with 6 Na. Through its 6 Cl, Pu shares edges with 3 Li, and corners with 6 Na.", "The relaxed crystal is itself among the listed phases, one from Alexandria.", "The magnetic order is undecided, since the lowest states are too close to rank with confidence.", "A distortion to a lower symmetry strains the crystal by up to 1.2% and shifts atoms by up to 0.05 Å, which is averaged out in the structure that is given.", "The band gap is indirect, from Γ to L. Both edges of the gap belong to the majority spin. The least direct gap within one spin lies at Γ. r²SCAN puts the filled 5f levels of plutonium too high and the empty ones too low, so the real gap may be much wider than r²SCAN's, as it was by 1.5 to 2 eV in our tests of three dioxides."]}, "run_times": {"relaxation_and_ground_state": ["The learned potential PET-OMat, first guess at the structure, which DFT may not use (18 atoms): 9 s on 4 vCPUs (AMD EPYC).", "r²SCAN+rVV10 single point (18 atoms, 32 k-points, spin-polarised): 93 s on 4 vCPUs (Intel Xeon).", "r²SCAN+rVV10 single point, 17 runs (spin-polarised): from 25 s (18 atoms, 96 k-points, light settings) to 4.9 min (36 atoms, 54 k-points) on 16 vCPUs (Intel Xeon), summing to 30 min.", "r²SCAN+rVV10 relaxation, 2 runs (spin-polarised): 94 s (18 atoms, 48 k-points, 6 steps) and 5.1 min (36 atoms, 12 k-points, 7 steps) on 16 vCPUs (Intel Xeon).", "r²SCAN+rVV10 single point with band energies, 3 runs (18 atoms, spin-polarised): from 41 s (18 k-points, bands at 12 k-points) to 83 s (108 k-points, bands at 50 k-points) on 16 vCPUs (Intel Xeon), summing to 3.4 min.", "r²SCAN+rVV10+SOC single point with band energies (18 atoms, 18 k-points, bands at 12 k-points): 12 min on 16 vCPUs (Intel Xeon).", "Together these used 14 vCPU-hours."]}}